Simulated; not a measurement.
{"formula": "Ti2Ni9Rh", "space_group": "P4/mmm", "property": "orbital make-up of the electronic states", "method": {"name": "r²SCAN, with Löwdin's projections of the states", "program": "our DFT code", "known_error": "In our tests on 61 crystals, our DFT code and VASP agreed within 0.05 eV on a centre and 1 point on a share nine times in ten, but another choice of orbitals often changes a share by 10 to 60% of itself, and typically moves a centre by 0.1 eV, or by 0.3 for an early metal's d and 0.7 for a metal's p."}, "notes": ["Our DFT code projects the states on free atoms' orbitals, made orthogonal by Löwdin's method, and our own script averages over energy, so counts and shares are approximate.", "A shell's centre is the mean energy of the middle 80% of its filled states, over all its element's atoms, and its marks are the means around their 10% and 90% points. Its count includes its share of the bonds, so a formally empty shell has one too.", "Energies are from the Fermi level, and states are counted down to −12 eV, or −17 for Ti 3d. A shell may have gaps between its marks, so its centre is a mean and needn't be a level. Weight in a distant band can pull a mark far out, and the centre too.", "Densities of states are of both spins, and are converged to about 5%, except beside narrow peaks and in dips. Those at the Fermi level are averaged over about 0.1 eV, so beside a steep edge they take in its tail.", "The rest of the states lies in shells that aren't named, such as most elements' outer s, or in no orbital, as between the atoms. Most metals' empty p shells aren't projected on, so their neighbours' counts and shares take in part of that weight.", "The remaining notes are on the crystal's structure and ground state.", "r²SCAN can give a metal moments that are too large, or that the real one lacks, and can choose the wrong order."], "caution": "The crystal's structure or ground state is in some doubt; see the notes after the results.", "values": {"filled_shells": {"Ti 3d": {"electrons_per_atom": 3.0, "centre_eV": -2.92, "lower_mark_eV": -4.8, "upper_mark_eV": -1.0}, "Ni 3d": {"electrons_per_atom": 8.8, "centre_eV": -2.25, "lower_mark_eV": -4.0, "upper_mark_eV": -0.8}, "Rh 4d": {"electrons_per_atom": 8.4, "centre_eV": -3.14, "lower_mark_eV": -5.2, "upper_mark_eV": -0.6}}, "states_at_the_fermi_level_per_eV_per_atom": 0.73, "mean_states_per_eV_per_atom_in_ranges_from_the_fermi_level": {"−1.5 to 0 eV": 1.49, "−0.3 to 0 eV": 0.8, "0 to 0.3 eV": 0.81, "0 to 1.5 eV": 0.96}, "shares_at_the_fermi_level_percent": {"Ni 3d": 68, "Rh 4d": 17, "Ti 3d": 7, "the rest": 8}, "states_at_the_fermi_level_per_eV_per_atom_of_its_element": {"Ti 3d": 0.32, "Ni 3d": 0.65, "Rh 4d": 1.53}}, "structure": {"cell": {"a": 3.57, "c": 10.782}, "sites": [["Ti", "2g", 0, 0, 0.3332], ["Ni", "1c", 0.5, 0.5, 0], ["Ni", "2e", 0, 0.5, 0.5], ["Ni", "2h", 0.5, 0.5, 0.3351], ["Ni", "4i", 0, 0.5, 0.1685], ["Rh", "1a", 0, 0, 0]], "relaxed_in": "r²SCAN", "starting_structure": "a calculated one from the Alexandria database"}, "ground_state": {"method": "r²SCAN", "program": "our DFT code", "energy_above_hull_meV_per_atom": 85, "magnetic_order": "antiferromagnetic", "kind_of_order_is_decided_in_this_method": false}, "notes_on_the_results": {"notes": ["Within 1.5 eV of the Fermi level the density of states, per eV and atom and averaged over about 0.1 eV, is highest (2.38) at the lower end of that range. Within 1.5 eV of the Fermi level it is lowest (0.36) at +0.55 eV.", "The remaining notes are on the crystal's structure and ground state.", "The magnetic order is undecided, since the lowest states are too close to rank with confidence.", "The ground state leaves out spin–orbit coupling, which is strong on Rh, and can change or remove the moments, and with them the order and any gap."]}, "run_times": {"this_property": ["Our DFT code, r²SCAN single point with density of states (24 atoms, 300 k-points, 972-point k-mesh for the density of states, spin-polarised): 1.9 min on 16 vCPUs (Intel Xeon)."]}}